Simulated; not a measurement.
{"formula": "BiInS3", "space_group": "P2_1/m", "property": "point defect", "of": {"defect": "interstitial Bi"}, "method": {"name": "r²SCAN+rVV10 supercell at one k-point, searched from several starting structures in PBEsol, corrected for its size, and set against HSE06's band edges", "program": "VASP 6.6.1, with our DFT code for the band edges and the permittivity, and pydefect 0.10.1 for the correction", "known_error": "This sort of defect wasn't checked systematically, but donors' levels deeper than 0.1 eV were 0.4 eV from measured ones on average, and anion vacancies' 0.6 eV; formation energies were 0.5 eV off for Schottky and Frenkel pairs, nearly all in halides, and a like calculation of neutral oxygen vacancies was 0.8 eV off."}, "notes": ["Charges from +3 to +1 were calculated, in a supercell of 50 atoms whose images lie 10.2 Å apart. There, at one mean-value k-point, away from Γ, VASP relaxed 19 defect structures with PBEsol, and then, with r²SCAN+rVV10, the best at each charge that the defect held. A relaxation stops, often at its first step in the second functional, once it is predicted to gain under 4 meV more in the first or 8 meV in the second, and that gain is counted. One that runs out of steps may have up to 50 meV left. The size correction (after Kumagai and Oba) uses a static permittivity of 14 to 48 by axis.", "Each charge's spin was chosen at a k-point that splits degenerate levels, and in PBEsol unless another came close there, so a higher one may be the true one. Only its likeliest places were calculated, so a lower one may have been missed. Only the nearest neighbours are listed, so longer bonds may be left out.", "The remaining notes are on the crystal's structure and ground state.", "Without spin–orbit coupling, the gap in r²SCAN+rVV10 of a compound of Pb, Bi or Po can be far wider than the real one, as it is in PbTe and Bi₂Te₃.", "With spin–orbit coupling a gap in r²SCAN+rVV10 is usually too narrow, so it needn't be nearer the real one than the gap without."], "caution": "Some of these results are doubtful; see the notes after them.", "structure": {"cell": {"a": 6.535, "b": 3.887, "c": 9.791, "beta": 92.66}, "sites": [["Bi", "2e", 0.1092, 0.25, 0.3512], ["In", "2e", 0.7436, 0.25, 0.9946], ["S", "2e", 0.0713, 0.25, 0.851], ["S", "2e", 0.4269, 0.25, 0.1474], ["S", "2e", 0.748, 0.25, 0.4799]], "relaxed_in": "r²SCAN+rVV10", "starting_structure": "a calculated one from the Materials Project"}, "values": {"host_band_gap_eV": 1.97, "stable_charges": [3, 1], "further_charges_may_be_stable": true, "transition_levels": [{"charges": "+3/+1", "above_valence_band_eV": 1.48, "below_conduction_band_eV": 0.49}], "formation_energy_with_fermi_level_at_valence_band_top_eV": {"+3": -2.96, "+2": -1.28, "+1": 0.0}, "formation_energy_with_fermi_level_in_mid_gap_eV": -0.01, "growth_for_these_energies": {"favours_the_defect": "most", "chemical_potentials_from_elements_at_0_K_eV": {"Bi": -0.19}, "in_equilibrium_with": ["the phases into which the crystal would decompose, in its place", "solid Bi₂S₃ from the Materials Project", "solid Bi₃In₅S₁₂ from the Materials Project", "solid Bi₃In₄S₁₀ from the Materials Project"]}, "opposite_growth": {"chemical_potentials_from_elements_at_0_K_eV": {"Bi": -1.13}, "in_equilibrium_with": ["the phases into which the crystal would decompose, in its place", "elemental S", "solid Bi₂S₃ from the Materials Project"], "adds_to_formation_energy_eV": 0.94}, "capture_of_a_carrier": {"charge_before": 1, "captures": "hole", "zero_phonon_line_eV": 1.28, "relaxation_energy_eV": 0.26, "mean_phonon_energy_meV": 26, "huang_rhys_factor": null, "classical_barrier_to_nonradiative_capture_eV": null, "emission_peak_if_radiative_eV": 1.02, "emission_width_at_300_K_eV": 0.28}}, "ground_state": {"method": "r²SCAN+rVV10", "program": "our DFT code", "energy_above_hull_meV_per_atom": 29, "magnetic_order": "none"}, "notes_on_the_results": {"notes": ["Aligned by the mean electrostatic potential, HSE06's valence-band top lies 0.27 eV below r²SCAN+rVV10's, and its conduction-band bottom 0.12 eV above r²SCAN+rVV10's, whose gap is 1.58 eV with the supercell's settings. These values leave out spin–orbit coupling, which narrows the ground state's gap by 0.50 eV. Unless it is said below, a deep level stays put while those edges move, so its depth changes by that edge's shift.", "The level (+3/+1) takes more than one electron at once (negative U), and there the charge +2 lies 0.20 eV higher.", "At a charge of +3, it has 6 S at 2.73 to 2.85 Å. At a charge of +1, it has 6 S at 2.76 to 2.79 Å, and one In atom has moved 3.7 Å away from it.", "These energies put the crystal 23 meV per atom above its competing phases of other formulas, which is within the functional's error, so it is taken as level with them, which narrows the chemical potentials' range or fixes them. From its element at 0 K, whatever else that would form, it costs 0.19 eV less.", "At a charge of +1 the defect can capture a hole from the valence-band top, which frees 1.28 eV. The atoms then move, and give 0.26 eV to phonons, so the emission peaks at 1.02 eV. Of that relaxation, 0.11 eV is the correction for the cell's size, mostly for the ions' polarisation beyond it. The motion and its forces are only those within the cell. By the forces that set off that motion, the phonons' mean energy is 26 meV. That makes the band 0.19 eV wide at half its height in the cold, and 0.28 eV at 300 K. The classical barrier to capture and the Huang–Rhys factor are too sensitive to the small forces that were left on the initial structure to be given. Any error in HSE06's gap passes into these energies. This capture is at the level (+2/+1), 1.28 eV above the valence-band top and 0.69 eV below the conduction-band bottom. That isn't among the levels above, since the state at a charge of +2 misses being stable by 0.20 eV where it comes nearest. In that state, with one unpaired electron, it has 6 S at 2.74 to 2.83 Å, and one In atom has moved 3.7 Å away from it. Stiff modes rule the phonons' mean energy, so a Huang–Rhys factor made from it would be a lower bound. In our tests in GaN, this method's emission peaks were 0.15 to 0.9 eV too low.", "No run was made at a negative charge, since the search stops where PBEsol shows no level of the defect's own for more electrons, so such a state isn't ruled out. The search stops at a charge of +3, though the defect has more electrons to lose. So a level may be missing, and the formation energy too high where the Fermi level is low. At charges of +3 and +1, six of the structures began with this Bi exchanged with a nearby In. Low-lying results were relaxed at neighbouring charges too. The promising ones were relaxed with r²SCAN+rVV10 too, and were to count only where they lay over 0.05 eV below the best other structure. In VASP's runs with r²SCAN+rVV10, those led to a lower structure than the rest of the search did, by 0.22 eV at +1. Only those structures led to a state that holds a charge of +2. At +2 and +1 this Bi has taken the place of one In, and lies 0.10 Å from that site. So the defect is there really Bi on In's site, with an interstitial In 3.81 Å away. At +1 that In has 6 S at 2.71 to 2.85 Å. No barrier between the forms was calculated, so a higher one may persist, with other levels. With a shallow or a trapped carrier, the defect keeps the form that it has at the charge which binds that carrier. Not every stable charge has that form, and a level between two forms holds only in equilibrium, since the atoms have to change places. Once this Bi has the site of one In, and that atom lies about 4.2 Å away or more, the two are taken as separate defects, and aren't counted here. Those may together cost less.", "No charge more negative than +1 was calculated. The defect may rearrange again to take more carriers, so which of those are stable isn't known.", "These numbers aren't settled, and are only for information. With the Fermi level at the valence-band top, the formation energy came out at 1.97 eV at a charge of 0. Counted from the valence-band top, the runs put the level (+1/0) at 1.96 eV.", "With the Fermi level less than 0.99 eV above the valence-band top its energy is below zero, so it would form until it had pushed the Fermi level back.", "The remaining notes are on the crystal's structure and ground state.", "The crystal lies 29 meV per atom above another structure of this formula, one built by analogy with a form of InSbS₃, in space group Pnma."]}, "run_times": {"this_property": ["Our DFT code, r²SCAN single point, 2 runs (10 atoms): 7 s (36 k-points) and 39 s (150 k-points) on 4 vCPUs.", "Our DFT code, r²SCAN single point with band energies (10 atoms, 36 k-points, bands at 102 k-points): 7 s on 16 vCPUs (Intel Xeon).", "Our DFT code, r²SCAN single point with band energies, 4 runs (10 atoms): from 8 s (72 k-points, bands at 4 k-points) to 15 s (36 k-points, bands at 46 k-points) on 4 vCPUs (Intel Xeon), summing to 48 s.", "Our DFT code, HSE06 single point with band energies (10 atoms, 36 k-points, bands at 5 k-points): 73 s on 16 vCPUs (AMD EPYC).", "Our DFT code, r²SCAN DFPT Γ-point phonons, permittivity and Born charges with their ground state (10 atoms, 60 k-points, further k-points of its own for the field's response): 84 s on 4 vCPUs (AMD EPYC 9R45).", "pydefect, finite-size charge corrections, 26 runs: 2 to 4 s each on 4 vCPUs, summing to 69 s.", "Its runs, timed or not, include those on the perfect crystal, and any on an element, but not those behind its hull of competing phases."]}}